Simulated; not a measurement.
{"formula": "Ti4Sb", "space_group": "Imma", "property": "orbital make-up of the electronic states", "method": {"name": "r²SCAN, with Löwdin's projections of the states", "program": "our DFT code", "known_error": "In our tests on 61 crystals, our DFT code and VASP agreed within 0.05 eV on a centre and 1 point on a share nine times in ten, but another choice of orbitals often changes a share by 10 to 60% of itself, and typically moves a centre by 0.1 eV, or by 0.3 for an early metal's d and 0.7 for a metal's p."}, "notes": ["Our DFT code projects the states on free atoms' orbitals, made orthogonal by Löwdin's method, and our own script averages over energy, so counts and shares are approximate.", "A shell's centre is the mean energy of the middle 80% of its filled states, over all its element's atoms, and its marks are the means around their 10% and 90% points. Its count includes its share of the bonds, so a formally empty shell has one too.", "Energies are from the Fermi level, and states are counted down to −17 eV. A shell may have gaps between its marks, so its centre is a mean and needn't be a level. Weight in a distant band can pull a mark far out, and the centre too.", "Densities of states are of both spins, and are converged to about 5%, except beside narrow peaks and in dips. Those at the Fermi level are averaged over about 0.1 eV, so beside a steep edge they take in its tail.", "The rest of the states lies in shells that aren't named, such as most elements' outer s, or in no orbital, as between the atoms. Most metals' empty p shells aren't projected on, so their neighbours' counts and shares take in part of that weight.", "These states are calculated without spin–orbit coupling, which would split Sb 5p.", "The remaining notes are on the crystal's structure and ground state.", "r²SCAN can give a metal moments that are too large, or that the real one lacks, and can choose the wrong order."], "caution": "The crystal's structure or ground state is in some doubt; see the notes after the results.", "structure": {"cell": {"a": 4.624, "b": 5.585, "c": 13.53}, "sites": [["Ti", "4a", 0, 0, 0], ["Ti", "4e", 0, 0.25, 0.3979], ["Ti", "8h", 0, 0.0121, 0.198], ["Sb", "4e", 0, 0.25, 0.6108]], "relaxed_in": "r²SCAN", "starting_structure": "a calculated one from the Alexandria database"}, "values": {"filled_shells": {"Ti 3d": {"electrons_per_atom": 3.0, "centre_eV": -1.3, "lower_mark_eV": -3.6, "upper_mark_eV": -0.3}, "Sb 5s": {"electrons_per_atom": 1.5, "centre_eV": -10.69, "lower_mark_eV": -11.2, "upper_mark_eV": -8.5}, "Sb 5p": {"electrons_per_atom": 3.8, "centre_eV": -4.22, "lower_mark_eV": -5.5, "upper_mark_eV": -2.4}}, "states_at_the_fermi_level_per_eV_per_atom": 0.75, "mean_states_per_eV_per_atom_in_ranges_from_the_fermi_level": {"−1.5 to 0 eV": 1.15, "−0.3 to 0 eV": 1.0, "0 to 0.3 eV": 0.69, "0 to 1.5 eV": 0.99}, "shares_at_the_fermi_level_percent": {"Ti 3d": 92, "Sb 5p": 2, "the rest": 6}, "states_at_the_fermi_level_per_eV_per_atom_of_its_element": {"Ti 3d": 0.87, "Sb 5s": 0.005, "Sb 5p": 0.074}}, "ground_state": {"method": "r²SCAN", "program": "our DFT code", "energy_above_hull_meV_per_atom": 68, "magnetic_order": "ferrimagnetic", "kind_of_order_is_decided_in_this_method": false}, "notes_on_the_results": {"notes": ["Within 1.5 eV of the Fermi level the density of states, per eV and atom and averaged over about 0.1 eV, is highest (1.54) at −0.70 eV. It stays above half of that from −1.73 to −0.03 eV, which reaches beyond those 1.5 eV. Within 1.5 eV of the Fermi level it is lowest (0.68) at +0.10 eV.", "The remaining notes are on the crystal's structure and ground state.", "The magnetic order is undecided, since the lowest states are too close to rank with confidence."]}, "run_times": {"this_property": ["Our DFT code, r²SCAN single point with density of states (10 atoms, 8×8×8 k-mesh, 15×15×15 k-mesh for the density of states, spin-polarised): 92 s on 16 vCPUs (AMD EPYC)."]}}